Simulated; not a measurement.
{"formula": "CoMoTeO6", "space_group": "P2_12_12", "property": "magnetic ground state among collinear orders", "method": {"name": "r²SCAN+U+rVV10 (U = 2.3 eV on Co and 2.7 eV on Mo)", "program": "dft", "known_error": "On oxides and halides with a U in our tests, it told rightly whether a magnet has a net moment or is an antiferromagnet in 158 of 184, missed measured ordered moments by 0.3 μB on average, and gave an order to 10 of 11 that really have none."}, "notes": ["The moments are spins alone, and a site's is that within a sphere whose radius is about 0.4 of its atom's shortest bond.", "The values with spin–orbit coupling rest on a further run, with no atom moved and the spins started along c. All the others leave it out.", "In our tests on oxides, the gap in r²SCAN with a U missed measured ones by 0.5 eV on average, and was about as often too wide as too narrow."], "caution": "Some of these results are doubtful; see the notes after them.", "structure": {"cell": {"a": 5.057, "b": 5.219, "c": 8.758}, "sites": [["Co", "2a", 0, 0, 0.0234], ["Mo", "2b", 0, 0.5, 0.6912], ["Te", "2b", 0, 0.5, 0.25], ["O", "4c", 0.1572, 0.711, 0.5722], ["O", "4c", 0.2195, 0.3183, 0.1098], ["O", "4c", 0.2448, 0.8146, 0.2034]], "relaxed_in": "r²SCAN+U+rVV10 (U = 2.3 eV on Co and 2.7 eV on Mo)", "starting_structure": "a measured one from the Crystallography Open Database"}, "values": {"magnetic_order": "antiferromagnetic", "kind_of_order_is_decided_in_this_method": true, "net_moment_μB_per_formula_unit": 0.0, "site_moments_μB": {"Co": [2.61, -2.61]}, "with_spin_orbit": {"sizes_of_spin_moments_μB": {"Co": 2.61}}, "without_it_on_the_same_k_points": {"sizes_of_spin_moments_μB": {"Co": 2.61}}, "list_of_orders": [{"order": "the ground state's order (spins opposed in all of the Co–Co pairs at 3.66 Å, none at 5.06 Å and none at 8.76 Å)", "energy_meV_per_magnetic_atom": -12.3}, {"order": "spins opposed in all of the Co–Co pairs at 3.66 Å, none at 5.06 Å and all at 8.76 Å", "energy_meV_per_magnetic_atom": -12.2}, {"order": "spins opposed in half of the Co–Co pairs at 3.66 Å, all at 5.06 Å and none at 8.76 Å", "energy_meV_per_magnetic_atom": -6.8}, {"order": "spins opposed in half of the Co–Co pairs at 3.66 Å, all at 5.06 Å and all at 8.76 Å", "energy_meV_per_magnetic_atom": -6.8}, {"order": "parallel spins", "energy_meV_per_magnetic_atom": 0}]}, "measured": ["The measured magnetic order is antiferromagnetic, doubling the 8.8 Å axis, at 5 K, by neutron diffraction, on a single crystal (Li et al., arXiv:2412.11233, 2024).", "A real order can be non-collinear, or repeat over a longer distance than any of the few arrangements that are calculated."], "ground_state": {"method": "r²SCAN+U+rVV10", "program": "dft", "energy_above_hull_meV_per_atom": 12}, "notes_on_the_results": {"notes": ["By their coarse meshes of k-points, the list's energies can be several meV off.", "Spins are opposed in all of the Co–Co pairs at 3.66 Å and in none at 5.06 Å. The spins form alternating (010) layers, 2.6 Å apart.", "This is the lowest state found from 11 collinear starts. The list's distances and energies, per Co, are from rougher runs with fewer k-points, on the structure relaxed from parallel spins. With the two compared states relaxed and with the full k-points, this state lies 12.4 meV per Co below parallel spins. The list leaves out further states, from −6.6 up.", "The electrons with a U may settle in several states, and this is the lowest that a search found in this cell. A run that starts from free atoms' orbitals, with high parallel spins, ends instead in another insulating state. Before DFT's relaxation, which may have begun from a structure that a learned potential had relaxed, that lies 13 meV per atom above the lowest state that a search of the orbitals finds."]}}